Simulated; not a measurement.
{"formula": "MoBr3", "space_group": "Pmmn", "property": "relaxed structure and ground state", "method": {"name": "vdW-DF2", "program": "VASP 6.6.1", "in_general": "The crystal is relaxed with density functional theory in VASP, a plane-wave PAW code, using vdW-DF2, a nonlocal van der Waals functional, with spin. DFT starts from a learned potential's guess (PET-MAD or PET-OMat) where that lies near the starting structure, and from the starting structure too where the guess goes far. A few collinear magnetic orders are tried wherever a moment survives, and the relaxation keeps the starting symmetry unless such an order lowers it. All this is at 0 K, for perfectly ordered crystals, without zero-point energy, spin–orbit coupling or a Hubbard U. VASP gives the energies, forces and stresses, and our own optimiser moves the atoms and the cell, with the stress corrected for the finite cutoff."}, "values": {"volume_Å3_per_atom": 31.77, "density_g_per_cm3": 4.39, "formation_energy_eV_per_atom": -0.644, "band_gap_eV": 1.41, "least_direct_gap_eV": 1.45, "magnetic_order": "antiferromagnetic", "net_spin_moment_μB_per_formula_unit": 0.0, "largest_atomic_spin_moment_μB": 1.76}, "structure": {"origin_choice": 2, "cell": {"a": 6.309, "b": 11.804, "c": 6.825}, "sites": [["Mo", "4f", 0.0233, 0.25, 0.2425], ["Br", "2a", 0.25, 0.25, 0.9162], ["Br", "2b", 0.25, 0.75, 0.4524], ["Br", "4e", 0.25, 0.0864, 0.4056], ["Br", "4e", 0.25, 0.5974, 0.9099]], "relaxed_in": "vdW-DF2", "starting_structure": "a measured one from the Crystallography Open Database", "before_relaxation": {"space_group": "Pmmn", "origin_choice": 2, "cell": {"a": 6.077, "b": 11.442, "c": 6.605}, "sites": [["Mo", "4f", 0.0135, 0.25, 0.2461], ["Br", "2a", 0.25, 0.25, 0.9273], ["Br", "2b", 0.25, 0.75, 0.4427], ["Br", "4e", 0.25, 0.0896, 0.4069], ["Br", "4e", 0.25, 0.5955, 0.9082]]}}, "measured": ["Measured at 298 K: a = 6.077 Å, b = 11.442 Å and c = 6.605 Å (Merlino et al., Chemistry of Materials, 2004; COD 4000455). The relaxed volume is 10.7% larger. In the measured cell, the relaxed fractional coordinates put every atom within 0.08 Å of its measured place."], "notes_on_the_results": {"notes": ["Relaxed MoBr₃: space group Pmmn, 16 atoms in the primitive cell, 31.77 Å³ per atom, 4.39 g/cm³", "Neighbours: Mo has 6 Br (3 at 2.65 and 3 at 2.70 Å) and 1 Mo at 2.86 Å [MoBr₆ octahedron, angles 84 to 94°]. Br1 has 2 Mo at 2.65 Å (65° apart). Br2 has 2 Mo at 2.70 Å (79° apart). Br3 has 2 Mo at 2.65 Å (65° apart). Br4 has 2 Mo at 2.70 Å (79° apart).", "The strongest bonds, judged by their lengths, form chains, and the shortest contact between those is Br–Br at 3.97 Å.", "DFT ends in this structure both from the starting structure and from a learned potential's guess.", "Formation energy: −0.644 eV per atom, from bcc Mo (space group Im-3m) and solid Br₂ (space group Cmce).", "Magnetism: antiferromagnetic, with no net moment. Spins are opposed in all of the Mo–Mo pairs at 2.86 Å and in all at 3.45 Å. The spins form alternating (110) layers, 2.5 to 3.0 Å apart. The moments within atomic spheres, whose radii are about 0.4 of each atom's shortest bond and so grow with it, are Mo ±1.76 μB.", "This is the lowest state found from 18 collinear starts. On the structure relaxed from parallel spins, rougher runs with fewer k-points give the states these energies in meV per Mo, by the share of Mo–Mo pairs that are opposed: all at 2.84 Å, none at 6.78 Å and all at 6.82 Å, −72; this order (all at 2.84 Å, all at 6.78 Å and none at 6.82 Å), −72; all at 2.84 Å, half at 6.78 Å and none at 6.82 Å, −72; all at 2.84 Å, half at 6.78 Å and all at 6.82 Å, −72; parallel, 0. With each relaxed and with the full k-points, this state lies 74 meV per Mo below parallel spins. The list leaves out further states, from −72 up.", "Band gap (vdW-DF2): 1.41 eV, indirect, from Γ to the zone-boundary point k = (0.5, 0.5, 0). The least direct gap is 1.45 eV, at the zone-boundary point k = (0.5, 0.5, 0). Here k is in the reciprocal axes of the conventional cell."]}, "run_times": {"this_calculation": ["VASP, vdW-DF2 single point, 61 runs: from 35 s (16 atoms, 18 k-points, light settings) to 8.7 min (32 atoms, 18 k-points, spin-polarised, light settings) on 32 vCPUs, summing to 3.0 h.", "The learned potential PET-OMat, finite-difference Hessian to precondition DFT's relaxation, 16 runs (16 atoms): 7 to 10 s each on 4 vCPUs (Intel Xeon), summing to 2.2 min.", "VASP, vdW-DF2 relaxation, 16 runs (16 atoms): from 2.7 min (48 k-points, 3 steps) to 31 min (48 k-points, spin-polarised, 9 steps) on 32 vCPUs, summing to 2.3 h.", "VASP, vdW-DF2 single point with band energies (16 atoms, 48 k-points, bands at 121 k-points, spin-polarised): 11 min on 32 vCPUs (AMD EPYC).", "Together these used 176 vCPU-hours."]}}